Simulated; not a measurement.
{"formula": "RuSbP", "space_group": "Pmn2_1", "property": "Seebeck coefficient against doping and temperature", "of": {"carriers": "holes"}, "method": {"name": "Boltzmann equation at a constant relaxation time, on r²SCAN's bands with spin–orbit coupling", "program": "The DFT code and BoltzTraP2 26.3.1", "known_error": "In our tests on 18 doped crystals with gaps under 1 eV in r²SCAN, it missed 76 measured coefficients by 24 μV/K in the median, and nine in ten by under 100."}, "notes": ["BoltzTraP2 interpolated the bands from 492 k-points that symmetry leaves distinct, and misses further points near the edges by about 1 meV.", "The undoped values hang on the gap, and the coefficient above all on the assumption that electrons and holes have the same relaxation time.", "Each mass is that of one parabolic band with as many holes and the same conductivity or Seebeck coefficient. Those are of the holes alone, and count the undoped crystal's own among them.", "The values without an axis are for grains of all orientations side by side.", "While one sign of carrier conducts, the coefficient depends on how the relaxation time changes with energy, and not on its length. The second set of values has scattering in proportion to the density of states, which in doped crystals missed measurements by more, nearly always falling short, and sometimes had the wrong sign.", "Doping only moves the Fermi level in the static crystal's bands, which is crude at 10²¹ per cm³. Phonon drag and polarons are left out, and whether the crystal can be so doped or so heated isn't calculated."], "caution": "Some of these results are doubtful; see the notes after them.", "values": {"net_doping_per_cm3": [1e+18, 1e+19, 1e+20, 1e+21], "seebeck_coefficient_microvolt_per_K": {"300 K": [369, 329, 155, 62], "600 K": [6, 122, 241, 124], "900 K": [1, 26, 193, 173]}, "seebeck_coefficient_with_scattering_by_density_of_states_microvolt_per_K": {"300 K": [272, 264, 107, -2], "600 K": [-20, 68, 167, 28], "900 K": [-29, -13, 100, 63]}, "seebeck_coefficient_by_axis_microvolt_per_K": {"a": {"300 K": [320, 324, 156, 81], "600 K": [-79, 48, 255, 144], "900 K": [-73, -47, 162, 183]}, "b": {"300 K": [278, 323, 155, 66], "600 K": [-78, 41, 241, 124], "900 K": [-49, -27, 157, 166]}, "c": {"300 K": [474, 335, 154, 44], "600 K": [206, 267, 234, 110], "900 K": [155, 173, 251, 172]}}, "conductivity_over_relaxation_time_1e18_per_ohm_m_s": {"300 K": [0.046, 0.35, 3.3, 29], "600 K": [0.78, 0.83, 3.2, 28], "900 K": [3.1, 3.1, 4.1, 26]}, "conductivity_over_relaxation_time_by_axis_1e18_per_ohm_m_s": {"a": {"300 K": [0.031, 0.23, 2.1, 23], "600 K": [0.64, 0.64, 2.2, 23], "900 K": [2.9, 2.8, 3.3, 21]}, "b": {"300 K": [0.05, 0.35, 3.2, 32], "600 K": [0.99, 0.98, 3.2, 29], "900 K": [3.8, 3.7, 4.4, 26]}, "c": {"300 K": [0.057, 0.48, 4.7, 32], "600 K": [0.69, 0.87, 4.2, 31], "900 K": [2.6, 2.7, 4.5, 29]}}, "undoped_seebeck_coefficient_microvolt_per_K": {"300 K": -11, "600 K": -8, "900 K": -1}, "undoped_seebeck_coefficient_with_scattering_by_density_of_states_microvolt_per_K": {"300 K": -90, "600 K": -30, "900 K": -30}, "undoped_seebeck_coefficient_by_axis_microvolt_per_K": {"a": {"300 K": -108, "600 K": -93, "900 K": -76}, "b": {"300 K": -167, "600 K": -91, "900 K": -52}, "c": {"300 K": 326, "600 K": 196, "900 K": 153}}, "undoped_conductivity_over_relaxation_time_1e18_per_ohm_m_s": {"300 K": 0.03, "600 K": 0.78, "900 K": 3.1}, "undoped_conductivity_over_relaxation_time_by_axis_1e18_per_ohm_m_s": {"a": {"300 K": 0.023, "600 K": 0.65, "900 K": 2.9}, "b": {"300 K": 0.042, "600 K": 1.0, "900 K": 3.8}, "c": {"300 K": 0.026, "600 K": 0.68, "900 K": 2.6}}, "undoped_carriers_of_each_sign_per_cm3": {"300 K": 4.1e+17, "600 K": 1.2e+19, "900 K": 5.2e+19}, "fermi_level_below_the_valence_band_top_eV": {"300 K": [-0.09, -0.03, 0.05, 0.23], "600 K": [-0.11, -0.1, 0.01, 0.2], "900 K": [-0.12, -0.11, -0.05, 0.16]}, "conductivity_mass_in_electron_masses": {"300 K": [0.8, 0.81, 0.85, 0.97], "600 K": [0.89, 0.89, 0.91, 1.0], "900 K": [0.99, 0.99, 1.0, 1.1]}, "seebeck_mass_in_electron_masses": {"300 K": [1.3, 1.3, 1.4, 2.1], "600 K": [1.5, 1.6, 1.6, 2.4], "900 K": [2.0, 2.0, 2.0, 2.6]}, "highest_power_factor_over_relaxation_time_1e10_W_per_m_K2_s": {"300 K": 11, "600 K": 43, "900 K": 76}, "doping_at_that_power_factor_per_cm3": {"300 K": 1e+21, "600 K": 1e+21, "900 K": 1e+21}, "seebeck_coefficient_at_that_power_factor_microvolt_per_K": {"300 K": 62, "600 K": 124, "900 K": 173}, "with_a_coefficient_of_at_least_100_microvolt_per_K": {"highest_power_factor_over_relaxation_time_1e10_W_per_m_K2_s": {"300 K": 8.1}, "doping_at_that_power_factor_per_cm3": {"300 K": 2e+20}, "seebeck_coefficient_at_that_power_factor_microvolt_per_K": {"300 K": 124}}, "gap_of_these_bands_eV": 0.22}, "structure": {"cell": {"a": 3.066, "b": 5.561, "c": 6.306}, "sites": [["Ru", "2a", 0, 0.2139, 0], ["Sb", "2a", 0, 0.413, 0.3786], ["P", "2a", 0, 0.063, 0.6466]], "relaxed_in": "r²SCAN", "starting_structure": "a calculated one from the Open Quantum Materials Database"}, "ground_state": {"method": "r²SCAN", "program": "dft", "energy_above_hull_meV_per_atom": 61, "magnetic_order": "none"}, "notes_on_the_results": {"notes": ["The undoped crystal's own electrons and holes change the coefficient by 10 μV/K or more up to 10¹⁸ per cm³ at 300 K, up to 10²⁰ at 600 K and up to 10²⁰ at 900 K, and the second set's often at heavier doping and lower temperature too. Those values hang on the gap, and on giving electrons and holes the same relaxation time. r²SCAN usually makes a gap too narrow. HSE06 gives these bands a gap of 0.61 eV.", "The bands have a gap of 0.22 eV, against a gap of 0.28 eV without spin–orbit coupling.", "Within 0.3 eV of their top, the valence bands have maxima at a point near k = (0.09, 0.4, 0) (4 valleys, in one spin–orbit branch), at a point near k = (0.09, 0.5, 0) (2 valleys, in one spin–orbit branch, 0.06 eV lower), at a point near k = (0.16, 0.5, 0.45) (4 valleys, in one spin–orbit branch, 0.17 eV lower), at the zone-boundary point k = (0.5, 0.5, 0.5) (one valley, 0.25 eV lower) and further off at other points. Here k is in the reciprocal axes of the conventional cell. Valleys with a barrier of under 15 meV between them count as one. Where the coupling parts the spins, a valley that is named for a point may lie beside it.", "The highest power factor is sought among the dopings of 10¹⁷ to 10²¹ per cm³ that give the coefficient the carriers' own sign, and leave the Fermi level within 0.5 eV of the gap. At 300, 600 and 900 K it is still rising at one of those limits. At 300 K its coefficient is under 100 μV/K in size, so the carriers' own conduction of heat would leave a poor thermoelectric.", "The remaining notes are on the crystal's structure and ground state.", "In r²SCAN, a gap as narrow as this crystal's is often half the real one, or less."]}, "run_times": {"this_property": ["r²SCAN+SOC single point with band energies, 3 runs (6 atoms, 168 k-points): from 22 s (bands at 75 k-points) to 36 s (bands at 252 k-points) on 16 vCPUs (Intel Xeon), summing to 86 s.", "BoltzTraP2, band interpolation and Boltzmann transport (6 atoms, 16 bands, 492 irreducible k-points): 9 s on 4 vCPUs (AMD EPYC).", "BoltzTraP2, band interpolation and search for valleys (6 atoms, 16 bands, 492 irreducible k-points): 6 s on 4 vCPUs (AMD EPYC).", "Together these used 24 vCPU-minutes."]}}